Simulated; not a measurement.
{"material": "amorphous Ta₅₂Ti₂₈Nb₂₀ oxide", "family": "optical oxide films and glasses", "design": {"base": "Ta", "second": "Ti", "second_percent": 28, "third": "Nb", "third_percent": 20, "fourth": null, "fourth_percent": 0}, "nominal_atomic_percent": {"Nb": 5.95, "O": 70.24, "Ta": 15.48, "Ti": 8.33}, "method": "The learned potential PET-MAD-S 1.6 cooled 6 melts of about 102 atoms (starting temperature 4000 to 4400 K) at 87 to 97 K/ps, with its pressure corrected to DFT's, to 45% of their starting temperature, and then to 300 K in a few ps. r²SCAN+rVV10 then relaxed each glass's atoms and volume at 0 K. Springs kept the hot anions from pairing. So fast a quench leaves more disorder than a real glass has, and the composition may really crystallise or unmix. VASP then calculated the cells in r²SCAN+rVV10 at one k-point, without spin. A cell counts as relaxed if no force is over 0.15 eV/Å. A learned potential proposes how the ions follow a strain or a field, and directions in which it slides are pinned. That can leave one cell's modulus a fifth too high. The moduli are Voigt's averages, an upper bound. Neighbours are counted within 1.32 times the cation's usual distance to its three nearest anions, and their means are over the cations. The mean bond length averages each kind of bond's median. The formation energy is from the elements' crystals and molecules, whose runs had their own cutoff and k-meshes, with no correction. The electrons' responses are plain r²SCAN's. The spectrum is of independent electrons on a finer mesh, with the empty bands raised by HSE06's shift. Tauc's line is fitted where α is 30,000 to 200,000 per cm, and no gap is given where it ends well below the cells' lowest transitions. The index is at 633 nm, from ε∞ in a finite field, with that spectrum's dispersion.", "check_against_measurements": {"summary": "Against measurements on dense films and bulk glasses of oxides and oxynitrides, this method's mean error, and its root-mean-square error in a change, were: density 1% low and 5% (45 cases); Young's modulus 18% low and 21% (29 cases); index 1% high and 3% (34 cases); dielectric constant κ 3% low and 37% (76 cases); Tauc gap 13% low and 23% (31 cases, and 1 with no value). Over amorphous materials of all sorts, they were 1% high and 2% for 50 bond lengths, and 1% high and 13% for 53 coordination numbers. No formation energy or thermal conductivity was compared.", "properties": {"density": {"bar": "met", "least_change_taken_as_resolved": "12%"}, "Young's modulus": {"bar": "missed, with an error in a change of 21% (23% among films), against a bar of 11% and 64% for predicting no change", "least_change_taken_as_resolved": "26%"}, "refractive index": {"bar": "missed, with an error in a change of 4.1% among films, against a bar of 3.5% and 19% for predicting no change", "least_change_taken_as_resolved": "7%"}, "dielectric constant κ": {"bar": "missed, with an error in a change of 37% (45% among films), against a bar of 15% and 90% for predicting no change", "least_change_taken_as_resolved": "57%"}, "Tauc gap": {"bar": "missed, with an error in a change of 23%, against a bar of 9% and 39% for predicting no change", "least_change_taken_as_resolved": "26%"}, "mean bond length": {"bar": "missed, with an error in a change of 2.7% among films, against a bar of 2% and 22% for predicting no change", "least_change_taken_as_resolved": "4%"}, "mean coordination number": {"bar": "missed, with an error in a change of 13% (15% among films), against a bar of 10% and 69% for predicting no change", "least_change_taken_as_resolved": "17%"}}}, "density_g_per_cm3": {"mean": 5.951, "standard_error": 0.056, "cells": 6}, "youngs_modulus_gpa": {"mean": 88.584, "standard_error": 4.314, "cells": 6}, "refractive_index": {"mean": 2.172, "standard_error": 0.013, "cells": 4}, "static_dielectric_constant": {"mean": 21.877, "standard_error": 0.689, "cells": 4}, "tauc_gap_ev": {"mean": 4.322, "standard_error": 0.038, "cells": 4}, "mean_coordination": {"mean": 5.546, "standard_error": 0.067, "cells": 6}, "mean_bond_length_angstrom": {"mean": 1.948, "standard_error": 0.006, "cells": 6}, "formation_energy_ev_per_atom": {"mean": -3.046, "standard_error": 0.004, "cells": 6}, "reuss_lower_bound_on_youngs_modulus_gpa": 80.213, "neighbours": {"Nb": {"O": {"number": 5.73, "median_distance_angstrom": 1.983}}, "O": {"Nb": {"number": 0.491, "median_distance_angstrom": 1.983}, "Ta": {"number": 1.252, "median_distance_angstrom": 1.96}, "Ti": {"number": 0.606, "median_distance_angstrom": 1.895}}, "Ta": {"O": {"number": 5.695, "median_distance_angstrom": 1.96}}, "Ti": {"O": {"number": 5.137, "median_distance_angstrom": 1.895}}}, "spectrum": {"note": "Near and below the gap it includes the defect states that so fast a quench leaves.", "photon_energy_ev": [3.3, 3.8, 4.3, 4.8, 5.3, 5.8, 6.3, 6.8, 7.3], "epsilon_2": [0.0, 0.0, 0.04, 0.84, 3.17, 4.953, 5.698, 5.745, 5.441]}, "notes_on_the_results": {"remarks": ["HSE06's highest filled and lowest empty levels at Γ, which may be a defect's, lie 4.27, 4.12, 4.37, 4.45 eV apart in the cells. It puts the six levels on each side of the gap 1.13 eV further apart, on average, than r²SCAN does.", "Tauc's line is fitted to the cells' mean r²SCAN spectrum of independent electrons, raised by that much, where α is 30,000 to 200,000 cm⁻¹. α first reaches 10,000 cm⁻¹ at 4.45 eV and 100,000 cm⁻¹ at 4.90 eV.", "The cells' own indices are 2.191, 2.178, 2.184, 2.133, and those cells' mean density is 5.927 g/cm³."]}, "run_times": ["melt and quench on the learned potential PET-MAD-S 1.6 (with VASP's single points, to correct its pressure), 6 runs (101 to 104 atoms): 5,406 to 9,394 s each on 4 vCPUs (AMD EPYC, Intel Xeon).", "r²SCAN+rVV10 relaxation in VASP, 6 runs (101 to 104 atoms): 590 to 2,038 s each on 16 vCPUs (AMD EPYC).", "r²SCAN response to a field in VASP, 4 runs (101 to 104 atoms): 1,660 to 4,119 s each on 16 vCPUs (AMD EPYC, Intel Xeon).", "r²SCAN+rVV10 force constants in VASP, 4 runs (101 to 104 atoms): 730 to 1,019 s each on 16 vCPUs (AMD EPYC, Intel Xeon).", "r²SCAN+rVV10 elastic constants in VASP, 6 runs (101 to 104 atoms): 1,093 to 1,898 s each on 16 vCPUs (AMD EPYC, Intel Xeon).", "HSE06 levels in VASP, 4 runs (101 to 104 atoms): 360 to 467 s each on 16 vCPUs (AMD EPYC, Intel Xeon).", "r²SCAN optical spectrum in VASP, 4 runs (101 to 104 atoms): 734 to 1,361 s each on 16 vCPUs (AMD EPYC, Intel Xeon).", "r²SCAN response to a field in VASP (again, by damped steps, as the Born charges had missed their sum rule) (101 atoms): 5,111 s on 16 vCPUs (AMD EPYC)."]}